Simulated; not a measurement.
{"formula": "Zr3Pd4Bi2Sb2", "space_group": "I-42m", "property": "Mössbauer parameters", "of": {"nucleus": "121Sb"}, "method": {"name": "r²SCAN", "program": "dft", "known_error": "In our tests its isomer shifts missed 16 measured ones by 0.5 mm/s on average, and its quadrupole couplings missed 83 measured ones of various elements, three of them Sb's, by 10% in the median."}, "notes": ["The parameters are for atoms at rest. Velocities are for the γ ray of 37.13 keV. The coupling is eQVzz, for the ground level's tabulated quadrupole moment Q of −543 mb (Stone, IAEA, INDC(NDS)-0833, 2021).", "The isomer shift is against InSb, from the density at the nucleus by a straight line that is fitted to the measured shifts of 16 sites. In our tests that line put InSb itself at +0.47 mm/s, and not at zero. How well it ranks similar crystals hasn't been tested.", "Spin–orbit coupling is left out, which can move the gradients at and beside Bi and Sb. In our tests it moved some heavy elements' by next to nothing, and Bi's in Bi₂Se₃ by over half.", "Where the asymmetry is near 1, the signs and Vzz's axis say little."], "caution": "The crystal's structure or ground state is in some doubt; see the notes after the results.", "values": {"sites": {"Sb": {"isomer_shift_mm_per_s": 1.64, "quadrupole_coupling_mm_per_s": -2.03, "Vzz_1e21_V_per_m2": 4.63, "asymmetry": 0.83, "Vzz_axis": "at right angles to c"}}}, "structure": {"cell": {"a": 6.44, "c": 12.498}, "sites": [["Zr", "2a", 0, 0, 0], ["Zr", "4d", 0, 0.5, 0.25], ["Pd", "8i", 0.2362, 0.2362, 0.1255], ["Bi", "4e", 0, 0, 0.2669], ["Sb", "4c", 0, 0.5, 0]], "relaxed_in": "r²SCAN", "starting_structure": "a calculated one from the Open Quantum Materials Database"}, "ground_state": {"method": "r²SCAN", "program": "dft", "energy_above_hull_meV_per_atom": 10, "magnetic_order": "none"}, "notes_on_the_results": {"notes": ["By Löwdin's projections, Sb's valence shell holds 1.59 s and 3.79 p electrons, of which the p orbital along the axis of Vzz holds 1.24 electrons, and the two across it 1.27 each on average. These counts move charge from anions to cations, so they compare only between sites with like neighbours, and to about 0.03 electron. In our tests an imbalance of under 0.2 electron followed the gradient poorly. In a few test crystals an s electron was worth about −19 mm/s of shift, and a p electron +1.", "The remaining notes are on the crystal's structure and ground state.", "Without spin–orbit coupling, a narrow gap in r²SCAN of a compound of Sb, Te, Hg or Tl can be too wide as well as too narrow."]}, "run_times": {"this_property": ["r²SCAN single point with electric field gradients (11 atoms, 147 k-points): 21 s on 4 vCPUs (AMD EPYC).", "r²SCAN single point (11 atoms, 147 k-points): 24 s on 4 vCPUs (AMD EPYC).", "Together these used 3.0 vCPU-minutes."]}}